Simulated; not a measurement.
{"formula": "C10H9BrO3", "space_group": "P2_1", "property": "refractive index and optical absorption", "method": {"name": "r²SCAN+rVV10 by independent particles, moved to HSE06's gap, without excitons, local fields, phonons or spin–orbit coupling", "program": "dft", "known_error": "In our tests on three crystals of molecules or rare-gas atoms the refractive index was 6 to 9% too high, partly because their relaxed cells are denser than the measured ones."}, "notes": ["The onsets rest on HSE06's gap, which is too narrow in such crystals, and leave out excitons, which lower a real edge and so take back much of that error, or reverse it. In our two tests, that gap lay 0.3 and 0.4 eV above the measured edge of absorption.", "Coordinates of k are in the reciprocal axes of the conventional cell.", "The remaining notes are on the crystal's structure and ground state.", "In a crystal of molecules, the gap in r²SCAN+rVV10 was typically 35 to 45% narrower than by G₀W₀ in our tests."], "values": {"refractive_index_at_long_wavelengths": 1.72, "electronic_permittivity": 2.97, "refractive_index_at_589_nm": 1.76, "refractive_index_at_589_nm_by_polarisation": {"along b": 1.72, "along a": 1.77, "perpendicular to the ab plane": 1.79}, "birefringence_at_long_wavelengths": 0.066, "birefringence_at_589_nm": 0.074, "abbe_number": 27, "onset_of_direct_absorption_at_1_per_μm_eV": 4.55, "onset_above_band_gap_eV": 0.11, "onset_of_direct_absorption_at_10_per_μm_eV": 4.84, "direct_absorption_at_589_nm_per_μm": 0, "efficiency_of_an_ideal_solar_cell_0.5_μm_thick_by_direct_absorption_percent": 0.0}, "structure": {"cell": {"a": 6.218, "b": 5.206, "c": 14.832, "beta": 93.74}, "sites": [["C", "2a", 0.0008, 0.0128, 0.4006], ["C", "2a", 0.0097, 0.5951, 0.1003], ["C", "2a", 0.1721, 0.6419, 0.2894], ["C", "2a", 0.1755, 0.4069, 0.1405], ["C", "2a", 0.2652, 0.6967, 0.3753], ["C", "2a", 0.266, 0.4594, 0.2349], ["C", "2a", 0.309, 0.5, 0.063], ["C", "2a", 0.4497, 0.5667, 0.4085], ["C", "2a", 0.4511, 0.3326, 0.269], ["C", "2a", 0.4583, 0.885, 0.6449], ["H", "2a", 0.0338, 0.6426, 0.5448], ["H", "2a", 0.0303, 0.1228, 0.3398], ["H", "2a", 0.027, 0.739, 0.2636], ["H", "2a", 0.136, 0.3832, 0.6137], ["H", "2a", 0.1202, 0.2083, 0.1319], ["H", "2a", 0.3153, 0.7846, 0.6192], ["H", "2a", 0.3344, 0.3614, 0.0101], ["H", "2a", 0.4525, 0.61, 0.0834], ["H", "2a", 0.4798, 0.1089, 0.5244], ["O", "2a", 0.1667, 0.1681, 0.8842], ["O", "2a", 0.1297, 0.6752, 0.0326], ["O", "2a", 0.188, 0.8742, 0.4319], ["Br", "2a", 0.4121, 0.5847, 0.8019]], "relaxed_in": "r²SCAN+rVV10", "starting_structure": "a measured one from the Crystallography Open Database"}, "ground_state": {"method": "r²SCAN+rVV10", "program": "dft", "energy_above_hull_meV_per_atom": 280, "magnetic_order": "none"}, "notes_on_the_results": {"notes": ["Every transition is moved up by 0.83 eV, which makes the least direct gap 4.54 eV, as in HSE06. The band gap in HSE06 is 4.43 eV, and without phonons nothing is absorbed between the two.", "The transition across r²SCAN+rVV10's least direct gap, at the zone-boundary point k = (0.5, 0, −0.5), is weak: its Kane energy 2|p|²/m is 0.59 eV, as a mean over polarisations. The first transition at that point whose mean Kane energy is 1 eV or more lies 1.06 eV higher.", "Some polarisation reaches 1 per μm at 4.54 eV, and at 4.84 eV all of them do, a spread of 0.30 eV. The first polarisation lies at 36° from c and the last at 40° from a, 82° apart.", "Up to 12 eV, the mean ε₂, smoothed by 0.1 eV, has 6 peaks, of which the lowest in energy and the most prominent are 2.8 at 5.2 eV, 2.8 at 5.6 eV, 2.8 at 6.2 eV and 2.9 at 9.6 eV."]}, "run_times": {"this_property": ["HSE06 single point with band energies (46 atoms, 12 k-points, bands at 7 k-points): 20 s on 16 vCPUs (AMD EPYC).", "r²SCAN+rVV10 single point with independent-particle optics (46 atoms, 40 k-points, 20-point k-mesh for the optics, 188 bands, k·p interpolation between the k-points): 27 s on 16 vCPUs (AMD EPYC).", "r²SCAN+rVV10 single point with independent-particle optics (46 atoms, 40 k-points, 1 k-point for the optics, 71 empty bands): 29 s on 16 vCPUs (AMD EPYC).", "Together these used 20 vCPU-minutes."]}}